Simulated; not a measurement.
{"material": "amorphous SiO₂/largely crystalline HfO₂ with an oxide layer of 75% Sn and 25% Ti", "family": "dipole layers between amorphous silica and largely crystalline hafnia", "design": {"dopant": "Ti", "codopant": "Sn", "share": 75}, "added_cations_1e14_per_cm2": {"Sn": 5.44, "Ti": 1.81}, "method": "Learned potentials made this structure. NEP89 quenched the two films, and PET-MAD relaxed them, and then, with every mass set to 25 u, melted the middle of the stack at 5000 K, held it at 3200 K for 4.5 ps, cooled it to 1400 K in 9 ps and then to 100 K, and relaxed it. r²SCAN at 500 eV (PAW, Γ point, dipole correction) then relaxed it for up to 12 steps, towards 0.12 eV/Å. Atoms tagged 0 stayed where the potentials put them, and those tagged 2 moved as one body. The undoped stacks' and crystalline oxides' values were calculated beforehand in the DFT code, with the same PAW files. A threshold shift is the vacuum step of a blank, which is the same stack with a layer of HfO₂, less this stack's.", "check_against_measurements": "This method missed its check: for six elements, differences between mean shifts were 0.32 V off, where 0.25 was allowed and predicting no change gives 0.44. That supports a large change's direction, and not its size. The other quantities are unchecked. No measured shift was compared for Sn. Measured with Ti alone, in other stacks: about +0.25 V for 1 nm of its oxide (Maeng et al., Applied Physics Letters 96, 082905, 2010).", "limits": "There is no silicon channel, gate metal or fixed charge, and the layer was put at the interface by hand. The potentials have no explicit long-range electrostatics. PET-MAD's energies favour large dipoles more than r²SCAN's do, so it probably exaggerates differences between layers. The slab's free faces can set its gap. The melt's height is fixed by an assumed volume for each oxide, which the added thickness mostly repeats.", "note": "This is one small glass. Its step scatters from glass to glass by 0.6 to 1.2 V, depending on the layer, so only the mean of many is a prediction. A state's shares are as the DFT code divides it among the atoms, and another division would give other shares.", "zero_of_the_shifts": "The blank only adds HfO₂ to HfO₂, which should shift nothing, yet its vacuum step lies 0.26 ± 0.05 V from that of the stack with no layer, for an unknown cause. So the zero of these shifts is unsure by about that much, and those from the blank were mostly more negative than the measured ones. This layer's mean shift is negative from the blank and positive from the stack with no layer, so the calculation doesn't show which way it moves a threshold.", "threshold_shift_of_all_cells_V": {"mean": -0.177, "standard_error": 0.064, "cells": 120, "mean_from_the_stack_with_no_layer": 0.059}, "r2SCAN": {"vacuum_step_hafnia_less_silica_eV": -1.913, "slab_gap_eV": 2.652, "highest_filled_state_shares": {"Si": 0.03, "O": 0.96, "Hf": 0.0, "Sn": 0.01, "Ti": 0.0}, "lowest_empty_state_shares": {"Si": 0.02, "O": 0.55, "Hf": 0.04, "Sn": 0.37, "Ti": 0.02}, "threshold_shift_V": -0.229, "largest_force_left_eV_per_angstrom": 0.096, "dopants": {"Sn": {"effective_coordination_number": 4.9, "oxygen_bond_angstrom": 2.034, "share_of_its_oxygens_on_Si": 0.48, "share_of_its_oxygens_on_Hf": 0.39}, "Ti": {"effective_coordination_number": 3.95, "oxygen_bond_angstrom": 1.861, "share_of_its_oxygens_on_Si": 0.22, "share_of_its_oxygens_on_Hf": 0.56}}, "Si_O_Si_bridges": 42, "oxygens_on_one_Si": 12, "O_O_bonds": 0}, "structure_from_the_learned_potentials": {"cell_angstrom": [10.5, 10.5, 29.0], "elements": "Si Si O O O Si O Si Si O O Si O O Si O O O O O O Si O O Si Si Si Si O O O Si O O O O Si O Si O O O O O Si O O O Si O O Si O Si O O Si O O O Si O Si O O O O O Si O Si O Hf O Hf O O O O O O O O O Hf Hf Hf Hf O O O O O O O Hf Hf Hf O O O O O Hf Hf O O O O Hf O Hf O O O Hf O Hf Hf O Hf O O Hf O O O O Hf Hf Hf O Hf O O O O O Hf O Hf O O O Sn O Sn O O Sn O Ti Ti O O O O O O Sn O O Sn Sn O O O O", "tags": "110100111011100001001011010000100110001000000011011111000101111100111011111111111121212121222112112221222221222212122122121212212121112121111222111111111111111111111111", "positions_angstrom": [[5.224, 3.464, 14.721], [5.764, 7.574, 9.441], [6.332, 1.3, 5.109], [3.923, 4.345, 11.641], [5.314, 8.679, 8.317], [4.929, 1.329, 5.963], [5.174, 2.251, 11.016], [8.104, 4.871, 10.264], [10.102, 10.228, 11.329], [9.841, 3.925, 6.837], [6.6, 4.59, 10.904], [7.988, 0.498, 13.18], [0.545, 2.469, 11.511], [1.359, 10.039, 5.356], [8.41, 9.022, 7.304], [3.289, 8.158, 5.536], [5.456, 6.79, 6.333], [8.632, 6.455, 10.132], [3.045, 9.826, 7.549], [9.927, 9.384, 6.875], [4.54, 6.656, 9.918], [8.284, 3.799, 7.298], [2.63, 1.857, 10.073], [8.783, 0.628, 11.759], [10.483, 0.13, 6.001], [9.337, 9.143, 15.11], [7.74, 1.018, 5.884], [6.879, 6.454, 7.027], [4.402, 2.863, 6.043], [0.426, 1.409, 6.871], [0.274, 0.451, 10.014], [3.821, 6.833, 6.315], [3.861, 0.31, 5.273], [5.89, 3.709, 13.238], [7.667, 2.582, 18.33], [8.003, 7.577, 6.698], [0.567, 2.962, 7.263], [3.082, 6.84, 7.794], [1.004, 1.924, 10.072], [7.867, 2.301, 6.87], [8.279, 9.181, 8.896], [9.19, 0.723, 5.13], [6.716, 6.516, 8.646], [3.444, 5.372, 5.689], [4.472, 10.071, 8.322], [1.948, 3.514, 6.688], [7.587, 1.85, 13.925], [4.362, 10.479, 9.875], [2.856, 9.693, 5.919], [5.583, 7.08, 15.07], [9.199, 4.299, 11.298], [3.464, 5.831, 9.0], [6.718, 8.14, 10.626], [10.441, 3.798, 12.209], [8.104, 3.951, 8.89], [0.556, 2.949, 8.881], [3.469, 4.04, 6.639], [6.672, 10.019, 13.15], [7.447, 10.14, 6.666], [6.423, 3.573, 15.88], [5.427, 3.733, 11.673], [3.076, 6.566, 12.643], [2.626, 5.333, 11.695], [1.225, 4.795, 12.283], [3.98, 4.497, 8.144], [5.157, 0.792, 7.497], [2.304, 5.59, 10.093], [8.374, 5.343, 15.199], [3.915, 1.21, 10.85], [7.414, 4.981, 6.602], [8.316, 8.076, 10.175], [9.468, 8.734, 11.087], [7.602, 6.49, 19.684], [7.727, 5.158, 17.863], [7.627, 1.172, 19.769], [3.941, 10.393, 18.15], [9.447, 0.047, 19.942], [7.885, 8.347, 15.243], [2.413, 7.775, 20.273], [0.472, 2.436, 18.376], [5.964, 5.275, 19.785], [9.357, 2.596, 20.25], [2.396, 9.543, 23.882], [5.952, 7.845, 20.2], [2.393, 2.859, 22.356], [2.318, 3.825, 18.372], [5.893, 8.108, 22.362], [9.386, 9.147, 18.421], [4.144, 6.704, 21.876], [5.815, 0.04, 19.945], [9.395, 9.539, 23.887], [7.643, 9.226, 22.069], [2.393, 1.483, 23.829], [9.293, 7.845, 20.074], [2.372, 5.294, 19.934], [4.146, 0.193, 23.454], [2.442, 9.032, 18.644], [9.377, 3.757, 18.507], [2.394, 6.733, 23.832], [0.644, 9.226, 22.066], [0.647, 6.705, 21.875], [2.046, 0.514, 15.189], [0.644, 3.976, 22.064], [5.894, 2.86, 22.357], [7.645, 0.192, 23.455], [2.391, 4.291, 23.883], [7.642, 6.706, 21.876], [9.6, 2.67, 16.356], [4.143, 1.455, 21.873], [7.644, 5.443, 23.455], [0.646, 1.454, 21.871], [9.394, 2.858, 22.356], [9.332, 5.286, 19.904], [5.895, 4.287, 23.886], [5.456, 9.991, 16.29], [4.143, 5.443, 23.457], [7.645, 1.454, 21.872], [5.813, 9.144, 18.437], [0.645, 5.442, 23.454], [9.394, 6.73, 23.829], [0.689, 1.124, 19.868], [4.144, 3.977, 22.068], [0.774, 7.781, 18.348], [9.394, 8.108, 22.36], [2.432, 0.053, 20.124], [4.147, 9.229, 22.065], [9.394, 1.478, 23.825], [4.167, 7.8, 18.347], [2.395, 8.109, 22.359], [4.184, 1.253, 19.76], [0.645, 0.193, 23.452], [2.376, 2.243, 16.932], [4.156, 6.343, 19.734], [9.944, 3.472, 13.686], [5.893, 9.537, 23.891], [2.095, 6.299, 15.619], [9.395, 4.289, 23.884], [0.64, 4.947, 18.123], [5.986, 3.81, 18.275], [2.5, 2.626, 20.048], [0.63, 6.35, 19.766], [5.895, 1.477, 23.824], [7.645, 3.977, 22.066], [5.891, 6.728, 23.831], [3.725, 6.507, 14.516], [7.632, 10.186, 18.307], [2.402, 10.056, 13.467], [3.802, 8.771, 14.093], [4.729, 2.217, 17.948], [8.378, 3.364, 14.892], [0.163, 8.279, 14.771], [1.025, 7.548, 16.281], [7.974, 6.604, 16.36], [3.52, 0.647, 12.302], [4.103, 4.594, 14.94], [5.855, 2.622, 20.178], [4.104, 4.805, 18.159], [9.167, 10.294, 14.035], [7.294, 7.704, 18.013], [3.961, 1.023, 16.387], [9.543, 7.241, 16.869], [4.593, 1.964, 14.798], [0.574, 1.236, 16.541], [5.875, 8.993, 14.617], [9.68, 10.031, 16.461], [0.808, 9.986, 12.388], [0.78, 10.385, 18.192], [2.234, 8.785, 16.606]]}, "structure_after_r2SCAN": {"cell_angstrom": [10.5, 10.5, 29.0], "elements": "Si Si O O O Si O Si Si O O Si O O Si O O O O O O Si O O Si Si Si Si O O O Si O O O O Si O Si O O O O O Si O O O Si O O Si O Si O O Si O O O Si O Si O O O O O Si O Si O Hf O Hf O O O O O O O O O Hf Hf Hf Hf O O O O O O O Hf Hf Hf O O O O O Hf Hf O O O O Hf O Hf O O O Hf O Hf Hf O Hf O O Hf O O O O Hf Hf Hf O Hf O O O O O Hf O Hf O O O Sn O Sn O O Sn O Ti Ti O O O O O O Sn O O Sn Sn O O O O", "tags": "110100111011100001001011010000100110001000000011011111000101111100111011111111111121212121222112112221222221222212122122121212212121112121111222111111111111111111111111", "positions_angstrom": [[5.123, 3.618, 14.62], [5.752, 7.567, 9.434], [6.332, 1.3, 5.109], [3.858, 4.373, 11.547], [5.314, 8.679, 8.317], [4.929, 1.329, 5.963], [5.158, 2.289, 11.027], [8.08, 4.886, 10.243], [10.012, 10.276, 11.239], [9.841, 3.925, 6.837], [6.557, 4.637, 10.835], [7.853, 0.635, 12.976], [0.516, 2.469, 11.497], [1.359, 10.039, 5.356], [8.41, 9.022, 7.304], [3.289, 8.158, 5.536], [5.456, 6.79, 6.333], [8.634, 6.461, 10.125], [3.045, 9.826, 7.549], [9.927, 9.384, 6.875], [4.532, 6.646, 9.914], [8.284, 3.799, 7.298], [2.618, 1.861, 10.06], [8.672, 0.685, 11.567], [10.483, 0.13, 6.001], [9.206, 9.286, 14.915], [7.74, 1.018, 5.884], [6.879, 6.454, 7.027], [4.402, 2.863, 6.043], [0.426, 1.409, 6.871], [0.251, 0.462, 9.946], [3.821, 6.833, 6.315], [3.861, 0.31, 5.273], [5.816, 3.927, 13.174], [7.52, 2.69, 18.155], [8.003, 7.577, 6.698], [0.567, 2.962, 7.263], [3.082, 6.84, 7.794], [0.995, 1.922, 10.059], [7.867, 2.301, 6.87], [8.279, 9.181, 8.896], [9.19, 0.723, 5.13], [6.716, 6.516, 8.646], [3.444, 5.372, 5.689], [4.472, 10.071, 8.322], [1.948, 3.514, 6.688], [7.473, 2.035, 13.644], [4.37, 10.495, 9.873], [2.856, 9.693, 5.919], [5.505, 7.2, 14.949], [9.144, 4.296, 11.304], [3.454, 5.831, 8.988], [6.702, 8.127, 10.625], [10.417, 3.812, 12.173], [8.104, 3.951, 8.89], [0.556, 2.949, 8.881], [3.469, 4.04, 6.639], [6.535, 10.16, 12.98], [7.447, 10.14, 6.666], [6.321, 3.677, 15.771], [5.377, 3.806, 11.604], [3.024, 6.616, 12.557], [2.571, 5.37, 11.63], [1.184, 4.824, 12.234], [3.98, 4.497, 8.144], [5.157, 0.792, 7.497], [2.248, 5.631, 10.038], [8.219, 5.465, 15.004], [3.915, 1.234, 10.827], [7.414, 4.981, 6.602], [8.294, 8.076, 10.165], [9.418, 8.755, 11.095], [7.438, 6.631, 19.453], [7.601, 5.268, 17.675], [7.482, 1.273, 19.56], [3.763, 10.552, 17.913], [9.343, 0.21, 19.729], [7.755, 8.498, 15.041], [2.26, 7.919, 20.05], [0.346, 2.619, 18.162], [5.818, 5.412, 19.588], [9.23, 2.738, 20.039], [2.246, 9.682, 23.661], [5.798, 7.989, 19.984], [2.244, 2.998, 22.135], [2.161, 4.013, 18.155], [5.744, 8.247, 22.141], [9.328, 9.336, 18.224], [3.994, 6.844, 21.655], [5.659, 0.18, 19.694], [9.246, 9.678, 23.666], [7.494, 9.366, 21.848], [2.244, 1.622, 23.608], [9.123, 7.994, 19.835], [2.208, 5.444, 19.722], [3.996, 0.333, 23.233], [2.299, 9.174, 18.422], [9.218, 3.901, 18.313], [2.245, 6.872, 23.61], [0.494, 9.365, 21.845], [0.497, 6.845, 21.654], [1.953, 0.649, 15.032], [0.494, 4.116, 21.842], [5.744, 2.999, 22.135], [7.496, 0.331, 23.234], [2.242, 4.43, 23.662], [7.493, 6.846, 21.655], [9.404, 2.747, 16.212], [3.993, 1.594, 21.651], [7.495, 5.582, 23.234], [0.497, 1.594, 21.65], [9.245, 2.998, 22.135], [9.178, 5.43, 19.713], [5.746, 4.427, 23.664], [5.325, 10.134, 16.092], [3.994, 5.582, 23.236], [7.496, 1.594, 21.651], [5.658, 9.265, 18.191], [0.495, 5.581, 23.233], [9.245, 6.869, 23.608], [0.58, 1.308, 19.655], [3.995, 4.116, 21.847], [0.608, 7.95, 18.15], [9.245, 8.248, 22.139], [2.294, 0.19, 19.92], [3.998, 9.368, 21.844], [9.245, 1.618, 23.604], [4.001, 7.944, 18.129], [2.246, 8.248, 22.138], [4.04, 1.399, 19.547], [0.496, 0.333, 23.231], [2.232, 2.443, 16.696], [4.01, 6.484, 19.52], [9.937, 3.512, 13.667], [5.744, 9.676, 23.669], [1.964, 6.4, 15.489], [9.245, 4.428, 23.662], [0.475, 5.124, 17.91], [5.851, 3.943, 18.072], [2.351, 2.776, 19.823], [0.461, 6.494, 19.551], [5.746, 1.616, 23.602], [7.495, 4.116, 21.845], [5.742, 6.867, 23.61], [3.629, 6.621, 14.434], [7.515, 10.242, 18.122], [2.297, 10.11, 13.361], [3.698, 8.826, 13.974], [4.588, 2.361, 17.735], [8.256, 3.484, 14.715], [0.005, 8.385, 14.571], [0.843, 7.648, 16.092], [7.774, 6.754, 16.143], [3.495, 0.668, 12.272], [4.002, 4.728, 14.903], [5.699, 2.755, 19.971], [3.964, 4.958, 17.972], [9.015, 10.475, 13.889], [6.964, 7.726, 17.731], [3.814, 1.192, 16.185], [9.333, 7.412, 16.703], [4.498, 2.119, 14.624], [0.456, 1.418, 16.328], [5.765, 9.114, 14.443], [9.584, 10.16, 16.265], [0.686, 10.086, 12.344], [0.675, 10.578, 17.97], [2.052, 8.89, 16.388]]}, "run_times": ["melt and quench of 2 cells with the learned potential PET-MAD, 64 runs (168 atoms): 2,033 to 5,583 s each on 4 vCPUs (AMD EPYC, Intel Xeon).", "r²SCAN relaxation, 127 runs (168 atoms): 109 to 1,089 s each on 16 vCPUs (AMD EPYC, Intel Xeon).", "HSE06 single point, 3 runs (168 atoms): 490 to 1,494 s each on 16 vCPUs (AMD EPYC, Intel Xeon)."]}